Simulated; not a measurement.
{"formula": "Pd8AuSi2", "space_group": "P1", "property": "orbital make-up of the electronic states", "method": {"name": "r²SCAN, with Löwdin's projections of the states", "program": "our DFT code", "known_error": "In our tests on 61 crystals, our DFT code and VASP agreed within 0.05 eV on a centre and 1 point on a share nine times in ten, but another choice of orbitals often changes a share by 10 to 60% of itself, and typically moves a centre by 0.1 eV, or by 0.3 for an early metal's d and 0.7 for a metal's p."}, "notes": ["Our DFT code projects the states on free atoms' orbitals, made orthogonal by Löwdin's method, and our own script averages over energy, so counts and shares are approximate.", "A shell's centre is the mean energy of the middle 80% of its filled states, over all its element's atoms, and its marks are the means around their 10% and 90% points. Its count includes its share of the bonds, so a formally empty shell has one too.", "Energies are from the Fermi level, and states are counted down to −12 eV, or −17 for Si 3p. A shell may have gaps between its marks, so its centre is a mean and needn't be a level. Weight in a distant band can pull a mark far out, and the centre too.", "Densities of states are of both spins, and are converged to about 5%, except beside narrow peaks and in dips. Those at the Fermi level are averaged over about 0.1 eV, so beside a steep edge they take in its tail.", "The rest of the states lies in shells that aren't named, such as most elements' outer s, or in no orbital, as between the atoms. Most metals' empty p shells aren't projected on, so their neighbours' counts and shares take in part of that weight.", "These states are calculated without spin–orbit coupling, which would split Au 5d."], "values": {"filled_shells": {"Pd 4d": {"electrons_per_atom": 9.3, "centre_eV": -2.95, "lower_mark_eV": -5.2, "upper_mark_eV": -1.0}, "Au 5d": {"electrons_per_atom": 9.7, "centre_eV": -4.02, "lower_mark_eV": -5.5, "upper_mark_eV": -1.5}, "Si 3p": {"electrons_per_atom": 2.6, "centre_eV": -4.54, "lower_mark_eV": -6.1, "upper_mark_eV": -1.2}}, "states_at_the_fermi_level_per_eV_per_atom": 0.4, "mean_states_per_eV_per_atom_in_ranges_from_the_fermi_level": {"−1.5 to 0 eV": 1.04, "−0.3 to 0 eV": 0.41, "0 to 0.3 eV": 0.39, "0 to 1.5 eV": 0.34}, "shares_at_the_fermi_level_percent": {"Pd 4d": 55, "Si 3p": 18, "Au 5d": 4, "the rest": 24}, "states_at_the_fermi_level_per_eV_per_atom_of_its_element": {"Pd 4d": 0.3, "Au 5d": 0.16, "Si 3p": 0.39}}, "structure": {"cell": {"a": 4.708, "b": 5.652, "c": 7.151, "alpha": 111.5, "beta": 102.55, "gamma": 99.85}, "sites": [["Pd", "1a", 0, 0, 0], ["Pd", "1a", 0.0215, 0.8426, 0.3779], ["Pd", "1a", 0.0583, 0.497, 0.9676], ["Pd", "1a", 0.3904, 0.8272, 0.778], ["Pd", "1a", 0.4162, 0.2845, 0.7202], ["Pd", "1a", 0.542, 0.0311, 0.3339], ["Pd", "1a", 0.5891, 0.3459, 0.1336], ["Pd", "1a", 0.7839, 0.5901, 0.5924], ["Au", "1a", 0.1732, 0.3928, 0.3802], ["Si", "1a", 0.62, 0.7002, 0.0409], ["Si", "1a", 0.828, 0.0536, 0.6758]], "relaxed_in": "r²SCAN", "starting_structure": "a calculated one from the Alexandria database"}, "ground_state": {"method": "r²SCAN", "program": "our DFT code", "energy_above_hull_meV_per_atom": 70, "magnetic_order": "none"}, "notes_on_the_results": {"notes": ["Within 1.5 eV of the Fermi level the density of states, per eV and atom and averaged over about 0.1 eV, is highest (1.59) at −1.35 eV. Within 1.5 eV of the Fermi level it is lowest (0.27) at +1.45 eV."]}, "run_times": {"this_property": ["Our DFT code, r²SCAN single point with density of states (11 atoms, 336 k-points, 2,145-point k-mesh for the density of states): 2.1 min on 16 vCPUs (AMD EPYC)."]}}